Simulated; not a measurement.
{"formula": "KCuAlF6", "space_group": "Pnma", "property": "relaxed structure and formation energy", "method": {"name": "r²SCAN", "program": "dft", "known_error": "On oxides and halides in our tests, it missed measured formation enthalpies by 0.07 eV per atom and volumes by 1% on average. Its competing phases and elements may have used any of our builds. Put on one zero, their energies agreed within 0.13 meV per atom in nine of ten, but about one magnetic run in fifty ended in another state."}, "notes": ["A learned potential took the relaxation's first steps, and DFT finished it. No distortion of lower symmetry was looked for, except any that an order of spins or orbitals brings, so the crystal may be unstable against one.", "The hull is built from a list of measured and predicted phases of these elements, in the same method. Most of those were relaxed by a learned potential and then loosely by DFT, which in a few left the potential's cell as it was.", "In our tests the cohesive energies of 22 transition metals missed by 0.4 eV per atom on average, and a compound carries its elements' errors in proportion.", "A label such as F1 counts that element's sites, in the structure's order.", "The formation energy is relative to bcc K, fcc Cu, fcc Al and F₂ molecules.", "Our list of phases has no other structure of this formula, so none was compared.", "r²SCAN can choose the wrong magnetic order, or give one to a crystal that really has none."], "caution": "Some of these results are doubtful; see the notes after them.", "structure": {"cell": {"a": 6.632, "b": 7.039, "c": 9.739}, "sites": [["K", "4c", 0.0141, 0.25, 0.3814], ["Cu", "4c", 0.1839, 0.25, 0.7382], ["Al", "4a", 0, 0, 0], ["F", "4c", 0.0679, 0.25, 0.0135], ["F", "4c", 0.4252, 0.25, 0.8379], ["F", "8d", 0.1139, 0.5092, 0.8322], ["F", "8d", 0.2387, 0.5574, 0.0751]], "relaxed_in": "r²SCAN", "before_relaxation": {"source": "a calculated one from the Materials Project", "space_group": "Pnma", "cell": {"a": 6.737, "b": 7.154, "c": 9.954}, "sites": [["K", "4c", 0.0127, 0.25, 0.3806], ["Cu", "4c", 0.1868, 0.25, 0.7379], ["Al", "4a", 0, 0, 0], ["F", "4c", 0.0643, 0.25, 0.0155], ["F", "4c", 0.4278, 0.25, 0.8364], ["F", "8d", 0.1155, 0.5075, 0.8341], ["F", "8d", 0.238, 0.5552, 0.075]]}}, "values": {"formation_energy_eV_per_atom": -3.053, "energy_above_hull_meV_per_atom": 0, "cohesive_energy_eV_per_atom": 4.57, "band_gap_eV": 1.38, "gap_is_direct": true, "least_direct_gap_eV": 1.38, "density_g_per_cm3": 3.56, "volume_Å3_per_atom": 12.63, "magnetic_order": "antiferromagnetic", "kind_of_order_is_decided_in_this_method": true, "net_moment_μB_per_formula_unit": 0.0, "dimensions_of_bonding": 3, "is_polar": false, "nearest_neighbours_Å": {"Al–F": 1.79, "Cu–F": 1.87, "K–F": 2.8}, "neighbours": {"K": "10 F at 2.80 to 3.13 Å [3 more F at 3.57 to 3.60 Å]", "Cu": "6 F (2 at 1.87, 2 at 2.09 and 2 at 2.15 Å) [1 more F at 2.79 Å]", "Al": "6 F (2 at 1.79, 2 at 1.80 and 2 at 1.82 Å) [AlF₆ octahedron]", "F1": "2 Al at 1.82 Å (150° apart) and 1 K at 3.13 Å", "F2": "2 Cu at 1.87 Å (125° apart) and 1 K at 2.80 Å", "F3 and F4": "1 Al at 1.79 to 1.80 Å, 1 Cu at 2.09 to 2.15 Å (Al–F–Cu 117 to 131°) and 2 K at 2.81 to 3.03 Å"}, "shortest_distances_of_other_pairs_Å": {"Cu–Cu": 3.32, "Cu–Al": 3.33, "Al–Al": 3.52, "K–Cu": 3.65, "K–Al": 3.85}, "lowest_mixture_of_other_formulas": [{"formula": "KCuF3", "space_group": "I4/mcm", "share_of_atoms": 0.556, "formation_energy_eV_per_atom": -2.39, "structure_is_from": "the Materials Project"}, {"formula": "AlF3", "space_group": "R-3c", "share_of_atoms": 0.444, "formation_energy_eV_per_atom": -3.87, "structure_is_from": "the Materials Project"}], "energy_above_that_mixture_meV_per_atom": -6}, "notes_on_the_results": {"notes": ["In a separate calculation of its elastic constants at 0 K, a strain lowered the structure's energy, so it came out mechanically unstable. These values are for it undistorted.", "Through its 6 F, Cu shares corners with 2 Cu (Cu–F–Cu 125°) and 4 Al. Through its 6 F, Al shares corners with 4 Cu and 2 Al (Al–F–Al 150°). That count leaves out K.", "The relaxed crystal is itself among the listed phases, one from the Materials Project, and the Materials Project or the COD lists a sample in its space group.", "The band gap is direct, at the zone-boundary point k = (0.5, 0, 0). The valence bands are as high at Γ, to within 0.01 eV. Here k is in the reciprocal axes of the conventional cell.", "Without a U, the gap in r²SCAN of a compound with moments on an open d shell can be several times too narrow."]}, "run_times": {"relaxation_and_ground_state": ["The learned potential PET-MAD, first guess at the structure, which DFT may not use (36 atoms): 12 s on 4 vCPUs (Intel Xeon).", "r²SCAN single point, 18 runs (spin-polarised): from 9 s (36 atoms, 24 k-points, light settings) to 23 s (72 atoms, 12 k-points, light settings) on 16 vCPUs (AMD EPYC), summing to 4.7 min.", "r²SCAN single point (36 atoms, 24 k-points, light settings): 9 s on 4 vCPUs (AMD EPYC).", "r²SCAN relaxation (36 atoms, 24 k-points, spin-polarised, 8 steps): 26 s on 16 vCPUs (AMD EPYC).", "r²SCAN single point with band energies, 3 runs (36 atoms, 90 k-points, spin-polarised): from 44 s (bands at 13 k-points) to 65 s (bands at 57 k-points) on 16 vCPUs (AMD EPYC), summing to 2.6 min.", "Together these used 2.1 vCPU-hours."]}}